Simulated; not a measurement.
{"formula": "La12Co7Al", "space_group": "R-3", "property": "Bader charges", "method": {"name": "r²SCAN, with Bader's analysis of the density", "program": "our DFT code", "known_error": "In our tests on over 100 crystals, our DFT code's and VASP's mean charges of an element differed by 0.01 e in the median, and by about 0.3 e at most, in perchlorates, where our DFT code's match a calculation with all the electrons."}, "notes": ["Sites are numbered by element in the order of the structure's list, and are given only where an element's atoms differ by 0.05 e or more.", "A Bader charge is not an oxidation state: in a salt it's usually smaller, and in an alloy it also counts how the atoms share the space.", "Our own script averages the atoms' charges, and gives any maximum of the density on a bond between two like atoms of a non-metal or metalloid to those atoms.", "Electrons between the atoms, as in an electride, count as an atom's unless the density has a maximum there.", "The remaining notes are on the crystal's structure and ground state.", "r²SCAN puts the magnetic metals Cr, Fe and Co too low in energy beside many of their compounds, so one that has been made can seem unstable, most of all where that element is among its competing phases."], "caution": "The crystal's structure or ground state is in some doubt; see the notes after the results.", "values": {"mean_charges_e": {"La": 0.7, "Co": -1.4, "Al": 1.41}, "charges_of_unlike_sites_e": {"La1": 0.61, "La2": 0.79, "Co1": -1.73, "Co2": -1.35}, "mean_basin_volumes_Å3": {"La": 32.4, "Co": 22.0, "Al": 8.9}}, "structure": {"cell": {"a": 14.557, "c": 9.031}, "sites": [["La", "18f", -0.0094, 0.433, 0.8302], ["La", "18f", 0.0546, 0.1632, 0.7939], ["Co", "3a", 0, 0, 0], ["Co", "18f", 0.0651, 0.1813, 0.4184], ["Al", "3b", 0, 0, 0.5]], "relaxed_in": "r²SCAN", "starting_structure": "a calculated one from the Alexandria database"}, "ground_state": {"method": "r²SCAN", "program": "our DFT code", "energy_above_hull_meV_per_atom": 95, "magnetic_order": "antiferromagnetic", "kind_of_order_is_decided_in_this_method": false}, "notes_on_the_results": {"notes": ["The remaining notes are on the crystal's structure and ground state.", "The magnetic order is undecided, since the lowest states are too close to rank with confidence. DFT often gives a metal weak moments that the real one lacks, so this one's may not be real."]}, "run_times": {"this_property": ["Our DFT code, r²SCAN single point with Bader charges (40 atoms, 100 k-points, spin-polarised): 31 min on 32 vCPUs (Intel Xeon)."]}}